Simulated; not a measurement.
{"formula": "YSbS3", "space_group": "P2_1/m", "property": "point defect", "of": {"defect": "Sb on S's site", "site": ["S", "2e", 0.462, 0.25, 0.3345]}, "method": {"name": "r²SCAN+rVV10 supercell at one k-point, searched from several starting structures in PBEsol, corrected for its size, and set against HSE06's band edges", "program": "VASP 6.6.1, with our DFT code for the band edges and the permittivity, and pydefect 0.10.1 for the correction"}, "notes": ["Only the nearest neighbours are listed, so longer bonds may be left out.", "The remaining notes are on the crystal's structure and ground state.", "Without spin–orbit coupling, a narrow gap in r²SCAN+rVV10 of a compound of Sb, Te, Hg or Tl can be too wide as well as too narrow."], "caution": "Some of these results are doubtful; see the notes after them.", "structure": {"cell": {"a": 7.529, "b": 3.992, "c": 7.664, "beta": 94.54}, "sites": [["Y", "2e", 0.0853, 0.25, 0.241], ["Sb", "2e", 0.4096, 0.25, 0.8234], ["S", "2e", 0.1298, 0.25, 0.6258], ["S", "2e", 0.462, 0.25, 0.3345], ["S", "2e", 0.8115, 0.25, 0.9727]], "relaxed_in": "r²SCAN+rVV10", "starting_structure": "a calculated one from the Alexandria database"}, "values": {"host_band_gap_eV": 1.38, "stable_charges": [1, -1], "transition_levels": [{"charges": "+1/-1", "above_valence_band_eV": 0.83, "below_conduction_band_eV": 0.56}], "formation_energy_with_fermi_level_at_valence_band_top_eV": {"+1": 0.47, "0": 1.52, "-1": 2.13}, "formation_energy_with_fermi_level_in_mid_gap_eV": 1.16, "growth_for_these_energies": {"favours_the_defect": "most", "chemical_potentials_from_elements_at_0_K_eV": {"Sb": 0.0, "S": -0.53}, "in_equilibrium_with": ["the phases into which the crystal would decompose, in its place", "elemental Sb", "solid Sb₂S₃ from the Materials Project"]}, "opposite_growth": {"chemical_potentials_from_elements_at_0_K_eV": {"Sb": -0.67, "S": -0.09}, "in_equilibrium_with": ["the phases into which the crystal would decompose, in its place", "solid Sb₂S₃ from the Materials Project", "solid Y₂S₃ from the Materials Project", "solid YS₂ (structure by analogy)"], "adds_to_formation_energy_eV": 1.12}, "capture_of_a_carrier": {"charge_before": 0, "captures": "electron", "zero_phonon_line_eV": 0.77, "relaxation_energy_eV": 0.68, "mean_phonon_energy_meV": 11, "huang_rhys_factor": 59.2, "classical_barrier_to_nonradiative_capture_eV": 0.0, "emission_peak_if_radiative_eV": null, "emission_width_at_300_K_eV": null}}, "ground_state": {"method": "r²SCAN+rVV10", "program": "our DFT code", "energy_above_hull_meV_per_atom": 32, "magnetic_order": "none"}, "notes_on_the_results": {"notes": ["Charges from +1 to −1 were calculated, in a supercell of 50 atoms whose images lie 11.0 Å apart. There, at one mean-value k-point, away from Γ, VASP relaxed eleven defect structures with PBEsol, and then, with r²SCAN+rVV10, the best at each charge that the defect held. A relaxation stops, often at its first step in the second functional, once it is predicted to gain under 4 meV more in the first or 8 meV in the second, and that gain is counted. One that runs out of steps may have up to 50 meV left. The size correction (after Kumagai and Oba) uses a static permittivity of 14 to 41 by axis. Of three sites it is on the one that is lowest at a charge of −1, by 0.96 and 1.10 eV in PBEsol. Its other charges were started only there, and on another site its levels may differ.", "Aligned by the mean electrostatic potential, HSE06's valence-band top lies 0.24 eV below r²SCAN+rVV10's, and its conduction-band bottom 0.18 eV above r²SCAN+rVV10's, whose gap is 0.96 eV with the supercell's settings. These values leave out spin–orbit coupling, which narrows the ground state's gap by 0.02 eV. Unless it is said below, a deep level stays put while those edges move, so its depth changes by that edge's shift.", "The level (+1/−1) takes more than one electron at once (negative U), and there the charge 0 lies 0.22 eV higher.", "At a charge of −1, it has 3 Sb at 2.83 to 2.90 Å, 1 Y at 3.06 Å and 3 S at 3.29 to 3.36 Å, where S had 2 Sb at 2.56 Å, 1 Y at 2.87 Å and 3 S at 3.24 to 3.48 Å, and lies 0.4 Å off the site. At a charge of +1, it has 1 S at 2.48 Å, 2 Sb at 2.79 to 2.92 Å and 1 Y at 3.06 Å, where S had 2 Sb at 2.56 Å and 1 Y at 2.87 Å, and lies 0.3 Å off the site, and one S atom has moved 0.8 Å towards the defect's site.", "These energies put the crystal 32 meV per atom above its competing phases of other formulas, so it is taken as level with them, which narrows the chemical potentials' range or fixes them.", "At a charge of 0 the defect can capture an electron from the conduction-band bottom, which frees 0.77 eV. The atoms then move, by 9.7 amu^½ Å in mass-weighted distance, and give 0.68 eV to phonons, so the emission peaks at 0.09 eV. Of that relaxation, 0.13 eV is the correction for the cell's size, mostly for the ions' polarisation beyond it. The motion and its forces are only those within the cell. By the forces that set off that motion, the phonons' mean energy is 11 meV, and so the Huang–Rhys factor is 59. That makes the band 0.21 eV wide at half its height in the cold, and 0.44 eV at 300 K. The two states' parabolas cross 0.00 eV up, which is the classical barrier to capture without light. Any error in HSE06's gap passes into these energies. This capture is at the level (0/−1), 0.61 eV above the valence-band top and 0.77 eV below the conduction-band bottom. That isn't among the levels above, since the state at a charge of 0 misses being stable by 0.22 eV where it comes nearest. In that state, with one unpaired electron and 43% of the atoms' spin on one Sb, it has 2 Sb at 2.82 Å, 1 Y at 3.06 Å and 3 S at 3.07 to 3.37 Å, where S had 2 Sb at 2.56 Å, 1 Y at 2.87 Å and 3 S at 3.24 to 3.48 Å, and lies 0.3 Å off the site. Stiff modes rule the phonons' mean energy, so the Huang–Rhys factor is a lower bound. By these energies so much of what the capture frees goes to phonons that it would hardly give light, so its peak and width are only for information. In our tests in GaN, this method's emission peaks were 0.15 to 0.9 eV too low.", "The remaining notes are on the crystal's structure and ground state.", "The crystal's relaxation moved far from the starting structure.", "The crystal's strongest bonds, judged by their lengths, formed layers before its relaxation, and now form a three-dimensional network."], "on_the_method": {"known_error": "This sort of defect wasn't checked systematically, but donors' levels deeper than 0.1 eV were 0.4 eV from measured ones on average, and anion vacancies' 0.6 eV; formation energies were 0.5 eV off for Schottky and Frenkel pairs, nearly all in halides, and a like calculation of neutral oxygen vacancies was 0.8 eV off."}}, "run_times": {"this_property": ["Our DFT code, r²SCAN single point, 2 runs (10 atoms): 9 s (40 k-points) and 15 s (168 k-points) on 4 vCPUs (AMD EPYC).", "Our DFT code, r²SCAN single point with band energies (10 atoms, 40 k-points, bands at 93 k-points): 6 s on 16 vCPUs (AMD EPYC).", "Our DFT code, r²SCAN single point with band energies (10 atoms, 40 k-points, bands at 11 k-points): 7 s on 4 vCPUs (AMD EPYC).", "Our DFT code, HSE06 single point with band energies (10 atoms, 72 k-points, bands at 1 k-point): 77 s on 16 vCPUs (Intel Xeon).", "Our DFT code, r²SCAN single point with band energies (10 atoms, 96 k-points, bands at 4 k-points): 10 s on 4 vCPUs (Intel Xeon).", "Our DFT code, r²SCAN DFPT Γ-point phonons, permittivity and Born charges with their ground state (10 atoms, 90 k-points, further k-points of its own for the field's response): 66 s on 16 vCPUs (Intel Xeon).", "pydefect, finite-size charge corrections, 13 runs: 2 to 3 s each on 4 vCPUs (Intel Xeon), summing to 27 s.", "Its runs, timed or not, include those on the perfect crystal, and any on an element, but not those behind its hull of competing phases."]}}